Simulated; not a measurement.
{"formula": "Y2Pt4ZnSi3", "space_group": "P-4m2", "property": "electric field gradients and quadrupole couplings", "method": {"name": "r²SCAN", "program": "dft", "known_error": "These runs use's own PAW data, which differ from the ground state's."}, "notes": ["The gradients are for atoms at rest. Vzz is the tensor's principal value of largest size. A coupling is the size of eQVzz/h, for the isotope's tabulated quadrupole moment Q (Stone, IAEA, INDC(NDS)-0833, 2021). A site's number counts its element's sites in the structure's order.", "Spin–orbit coupling is left out, which can move the gradients at and beside Pt. In our tests it moved some heavy elements' by next to nothing, and Bi's in Bi₂Se₃ by over half."], "caution": "Some of these results are doubtful; see the notes after them.", "structure": {"cell": {"a": 4.162, "c": 10.019}, "sites": [["Y", "2g", 0, 0.5, 0.2534], ["Pt", "1a", 0, 0, 0], ["Pt", "1b", 0.5, 0.5, 0], ["Pt", "2g", 0, 0.5, 0.6363], ["Zn", "1c", 0.5, 0.5, 0.5], ["Si", "1d", 0, 0, 0.5], ["Si", "2g", 0, 0.5, 0.8688]], "relaxed_in": "r²SCAN", "starting_structure": "a calculated one from the Alexandria database"}, "values": {"sites": {"Y": {"Vzz_1e21_V_per_m2": 3.54, "asymmetry": 0.31}, "Pt1": {"Vzz_1e21_V_per_m2": -4.08, "asymmetry": 0.0, "Vzz_axis": "along c"}, "Pt2": {"Vzz_1e21_V_per_m2": -3.06, "asymmetry": 0.0, "Vzz_axis": "along c"}, "Pt3": {"Vzz_1e21_V_per_m2": 12.4, "asymmetry": 0.99}, "Zn": {"Vzz_1e21_V_per_m2": -1.43, "asymmetry": 0.0, "isotope": "67Zn", "quadrupole_coupling_size_MHz": 4.22, "highest_NQR_line_MHz": 1.27}, "Si1": {"Vzz_1e21_V_per_m2": -0.15, "asymmetry": 0.0}, "Si2": {"Vzz_1e21_V_per_m2": -1.48, "asymmetry": 0.29}}}, "ground_state": {"method": "r²SCAN", "program": "dft", "energy_above_hull_meV_per_atom": 0, "magnetic_order": "none"}, "notes_on_the_results": {"notes": ["At Pt2, a coarser mesh of k-points changes the gradient by 6%.", "By Löwdin's projections in the DFT code, Pt1's d orbitals hold 9.00 electrons, and dxy + dx²−y² − (dxz + dyz)/2 − dz² is −0.03, with z along the axis of Vzz; Pt2's d orbitals hold 8.99 electrons, and dxy + dx²−y² − (dxz + dyz)/2 − dz² is −0.02, with z along the axis of Vzz; Pt3's d orbitals hold 9.06 electrons, and dxy + dx²−y² − (dxz + dyz)/2 − dz² is −0.09, with z along the axis of Vzz. These counts move charge from anions to cations, so they compare only between sites with like neighbours, and to about 0.03 electron. A positive imbalance makes Vzz more positive, but uneven p orbitals, which aren't counted, often outweigh it.", "The gradient at Pt1, Pt2 and Pt3 is what is left of large parts that cancel.", "At Y, Zn, Si1 and Si2, a coarser mesh of k-points may change the gradient by up to a quarter, or by 0.04 × 10²¹ V/m² where it is small.", "We haven't compared a gradient at Pt1, Pt2 and Pt3 with measurement, so the known error doesn't cover it.", "Where the asymmetry is near 1, Vzz's sign and axis say little."]}, "run_times": {"this_property": ["r²SCAN single point with electric field gradients (10 atoms, 2,250 k-points): 2.0 min on 4 vCPUs (Intel Xeon).", "r²SCAN single point with electric field gradients on a coarser k-mesh as a check (10 atoms, 1,152 k-points): 89 s on 4 vCPUs (Intel Xeon).", "r²SCAN single point (10 atoms, 486 k-points): 29 s on 4 vCPUs (AMD EPYC).", "Together these used 16 vCPU-minutes."]}}